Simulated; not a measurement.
{"formula": "NaSmTiO4", "space_group": "P4/nmm", "property": "Bader charges", "method": {"name": "r²SCAN, with Bader's analysis of the density", "program": "our DFT code", "known_error": "In our tests on ten compounds of lanthanides with 4f in the core, our DFT code's charge on the lanthanide was 0.03 to 0.08 e higher than VASP's, and no other element's differed by more."}, "notes": ["Sites are numbered by element in the order of the structure's list, and are given only where an element's atoms differ by 0.05 e or more.", "A Bader charge is not an oxidation state: in a salt it's usually smaller, and in an alloy it also counts how the atoms share the space.", "Our own script averages the atoms' charges, and gives any maximum of the density on a bond between two like atoms of a non-metal or metalloid to those atoms.", "The remaining notes are on the crystal's structure and ground state.", "Sm is calculated as trivalent, with its 4f electrons held in the core, so their moment and levels are left out. Its PAW file is pslibrary's, regenerated with an added f projector that was set by agreement with VASP.", "Sm's empty 4f level may really lie below the conduction band, and narrow the gap.", "The gap in r²SCAN is usually too narrow, unless a real 4f level lies inside it."], "values": {"mean_charges_e": {"Na": 0.89, "Sm": 2.18, "Ti": 2.28, "O": -1.34}, "charges_of_unlike_sites_e": {"O1": -1.44, "O2": -1.27, "O3": -1.31}, "mean_basin_volumes_Å3": {"Na": 9.0, "Sm": 14.8, "Ti": 7.0, "O": 14.4}}, "structure": {"origin_choice": 2, "cell": {"a": 3.703, "c": 12.916}, "sites": [["Na", "2c", 0.25, 0.25, 0.0824], ["Sm", "2c", 0.25, 0.25, 0.3927], ["Ti", "2c", 0.25, 0.25, 0.7698], ["O", "2c", 0.25, 0.25, 0.5687], ["O", "2c", 0.25, 0.25, 0.9053], ["O", "4f", 0.75, 0.25, 0.2687]], "relaxed_in": "r²SCAN", "starting_structure": "a calculated one from the Materials Project"}, "ground_state": {"method": "r²SCAN", "program": "our DFT code", "energy_above_hull_meV_per_atom": 9, "magnetic_order_without_4f_moments": "none"}, "run_times": {"this_property": ["Our DFT code, r²SCAN single point with Bader charges (14 atoms, 196 k-points): 15 s on 4 vCPUs (AMD EPYC)."]}}